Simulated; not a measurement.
{"formula": "CeHg2", "space_group": "P6/mmm", "property": "Bader charges", "method": {"name": "r²SCAN, with Bader's analysis of the density", "program": "our DFT code", "known_error": "In our tests on over 100 crystals, our DFT code's and VASP's mean charges of an element differed by 0.01 e in the median, and by about 0.3 e at most, in perchlorates, where our DFT code's match a calculation with all the electrons."}, "notes": ["A Bader charge is not an oxidation state: in a salt it's usually smaller, and in an alloy it also counts how the atoms share the space.", "Our own script averages the atoms' charges, and gives any maximum of the density on a bond between two like atoms of a non-metal or metalloid to those atoms.", "Electrons between the atoms, as in an electride, count as an atom's unless the density has a maximum there.", "The values leave out spin–orbit coupling.", "The remaining notes are on the crystal's structure and ground state.", "A real form can lie above another if it is made at high pressure or temperature. DFT can also misrank two forms, as r²SCAN puts rutile above anatase, and hcp Co above bcc.", "r²SCAN leaves the 4f electron of trivalent Ce at the Fermi level, which can make an insulator a metal. A partly filled 4f shell has several states in r²SCAN, and a calculation can end in one that is up to 0.1 eV per atom above the lowest.", "r²SCAN can give a metal moments that are too large, or that the real one lacks, and can choose the wrong order."], "caution": "The crystal's structure or ground state is in some doubt; see the notes after the results.", "values": {"mean_charges_e": {"Ce": 1.33, "Hg": -0.66}, "mean_basin_volumes_Å3": {"Ce": 22.3, "Hg": 26.3}}, "structure": {"cell": {"a": 5.058, "c": 3.385}, "sites": [["Ce", "1a", 0, 0, 0], ["Hg", "2d", "1/3", "2/3", 0.5]], "relaxed_in": "r²SCAN", "starting_structure": "a measured one from the Crystallography Open Database"}, "ground_state": {"method": "r²SCAN", "program": "our DFT code", "energy_above_hull_meV_per_atom": 8, "magnetic_order": "ferromagnetic", "kind_of_order_is_decided_in_this_method": false}, "notes_on_the_results": {"notes": ["The remaining notes are on the crystal's structure and ground state.", "The crystal lies 8 meV per atom above another structure of this formula, one built by analogy with a form of ThHg₂, in space group P6_3/mmc.", "The magnetic order is undecided, since the lowest states are too close to rank with confidence."]}, "run_times": {"this_property": ["Our DFT code, r²SCAN single point with Bader charges (3 atoms, 3,920 k-points, spin-polarised): 63 s on 4 vCPUs (AMD EPYC)."]}}